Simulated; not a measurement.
{"material": "amorphous Ge₁₇Sb₈Te₇₅", "nominal_atomic_percent": {"Ge": 17.0, "Sb": 8.0, "Te": 75.0}, "how_its_cells_were_made": "A learned potential (a NEP) cooled 6 melts of about 100 atoms (starting temperature 1200 K) at 0.7 K/ps, under 0.3 GPa, and another, PET-MAD, annealed them. VASP, in r²SCAN+rVV10 without spin, then relaxed each glass's atoms and volume at 0 K. The melts were cooled under a load, which was chosen to bring six trial glasses near their measured densities. So fast a quench leaves more disorder than a real glass has, and the composition may really crystallise or unmix.", "cell": "Number 5 of 6. One cell's values scatter about the glass's.", "atoms_in_the_cell": {"Ge": 17, "Sb": 8, "Te": 75}, "structure": {"method": "A learned potential's quench, last relaxed in r²SCAN+rVV10 by our DFT code.", "cubic_cell_side_angstrom": 15.082, "positions_angstrom": {"Ge": [[11.57, 14.26, 2.79], [2.75, 6.09, 14.33], [4.72, 12.13, 1.88], [2.71, 13.34, 4.32], [7.12, 0.53, 2.5], [1.37, 4.42, 7.69], [6.82, 7.76, 1.79], [1.06, 9.55, 13.0], [7.8, 8.64, 10.78], [1.08, 12.19, 7.6], [7.38, 12.56, 10.43], [7.17, 7.61, 5.45], [7.19, 10.88, 13.92], [3.75, 2.4, 3.98], [0.22, 7.75, 6.23], [1.92, 0.77, 6.79], [6.81, 6.12, 13.13]], "Sb": [[5.92, 12.1, 5.92], [13.98, 6.38, 0.76], [10.74, 14.46, 10.01], [6.74, 4.17, 3.94], [14.15, 1.54, 9.37], [6.91, 0.64, 12.71], [10.68, 0.94, 5.99], [14.57, 13.09, 15.01]], "Te": [[0.38, 13.79, 5.47], [5.29, 5.66, 0.12], [1.48, 14.49, 9.1], [14.43, 7.57, 12.77], [1.34, 1.35, 3.2], [12.88, 10.52, 5.7], [0.41, 10.01, 4.88], [13.54, 11.2, 8.29], [3.34, 8.32, 12.96], [8.94, 13.67, 12.39], [13.38, 4.88, 3.21], [1.17, 3.32, 15.07], [5.13, 7.23, 3.86], [5.12, 1.99, 1.69], [4.53, 14.74, 5.65], [11.42, 9.38, 0.11], [2.34, 6.22, 6.05], [12.25, 1.52, 3.69], [8.24, 13.25, 7.67], [0.35, 5.71, 9.71], [2.63, 14.19, 1.84], [14.87, 2.69, 6.5], [9.72, 10.67, 10.38], [7.01, 4.12, 10.0], [13.51, 12.52, 2.46], [2.05, 4.38, 2.67], [12.38, 4.76, 7.36], [12.17, 8.97, 11.53], [10.32, 6.74, 3.34], [11.98, 3.47, 9.89], [4.12, 11.83, 8.14], [8.78, 1.31, 0.59], [5.5, 4.24, 7.44], [5.81, 10.57, 11.49], [10.78, 7.08, 7.97], [10.16, 13.45, 4.89], [14.8, 8.46, 8.7], [0.02, 3.4, 12.37], [6.9, 0.69, 8.33], [2.45, 4.45, 11.56], [8.32, 8.29, 13.49], [8.76, 9.05, 3.78], [9.64, 10.45, 7.6], [2.01, 0.37, 13.03], [13.03, 6.85, 5.14], [1.38, 10.98, 10.87], [5.37, 14.63, 10.46], [14.49, 13.09, 11.4], [12.68, 0.44, 11.77], [5.61, 13.8, 14.44], [3.72, 10.91, 4.14], [7.1, 12.99, 2.83], [12.84, 11.67, 13.23], [3.75, 9.07, 7.8], [8.42, 4.17, 12.7], [5.41, 6.28, 10.89], [13.54, 8.93, 1.85], [3.57, 13.12, 12.67], [12.75, 14.75, 7.69], [11.32, 5.96, 14.6], [9.65, 10.98, 1.38], [7.82, 1.63, 4.77], [3.23, 2.83, 8.61], [4.0, 2.31, 13.16], [2.02, 7.09, 1.69], [8.12, 5.25, 6.21], [8.64, 5.04, 1.96], [5.35, 9.88, 0.61], [10.57, 6.81, 10.67], [13.62, 2.44, 0.83], [10.49, 14.23, 0.38], [1.38, 11.0, 0.1], [6.58, 9.13, 7.56], [9.55, 1.94, 9.4], [11.95, 3.34, 13.91]]}}, "density": {"method": "The volume that VASP's r²SCAN+rVV10 gave after the learned potential's quench.", "known_error": "It was about 4% under the measured density in 32 chalcogenide glasses and films.", "g_per_cm3": 5.7}, "thermal_conductivity": {"method": "Calculated by the harmonic theory of Allen and Feldman, in r²SCAN+rVV10 without spin, by our plane-wave PAW DFT code. That relaxed the cell's atoms again at its volume, to 0.003 eV/Å, and found its force constants by perturbation theory, at 300 eV and Γ. They were interpolated to 4×4×4 wavevectors. The long-ranged forces of the Born charges are left out in this cell, where the filled and empty levels at that k-point, which may be a defect's, lie within 0.5 eV, and the levels there are smeared by 0.05 eV. A mode's diffusivity sums its couplings to the others by the heat flux, and we gave that sum's delta function a Gaussian's standard deviation of 0.27 meV, which is four spacings of the lower half of the modes. The modes have Bose–Einstein statistics, and the structure is frozen at every temperature. Anharmonicity, the long free paths of sound waves, any electrons' heat and a film's interfaces are left out.", "known_error": "It usually reads low, and it failed its check on changes. For about 35 chalcogenide glasses and films at room temperature, it gave a median of about 0.75 of the measured value, and 0.6 to 1.15 for eight in ten. Most bulk selenides read about 0.7, as did Ge₂Sb₂Te₅, the best-measured film, while one laboratory's films and two Te-rich glasses mostly read high. It followed the changes among bulk Ge–Ga–Se glasses, but among like tellurides it did worse than assuming none. Other temperatures are unchecked, and many such glasses soften or crystallise below 600 K.", "at_300_k_w_per_m_k": 0.144, "along_x_y_and_z_at_300_k_w_per_m_k": [0.14, 0.152, 0.14], "by_temperature_w_per_m_k": {"100 K": 0.137, "150 K": 0.141, "200 K": 0.143, "250 K": 0.144, "300 K": 0.144, "400 K": 0.145, "500 K": 0.145, "600 K": 0.145}}, "run_times": ["r²SCAN+rVV10 relaxation, perturbation theory and Allen–Feldman sums in our DFT code (100 atoms): 2,999 s on 16 vCPUs (AMD EPYC)."]}